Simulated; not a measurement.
{"formula": "HgMnBr5", "space_group": "P-1", "property": "magnetic ground state among collinear orders", "method": {"name": "r²SCAN+U+rVV10 (U = 1.7 eV on Mn)", "program": "dft", "known_error": "On oxides and halides with a U in our tests, it told rightly whether a magnet has a net moment or is an antiferromagnet in 158 of 184, missed measured ordered moments by 0.3 μB on average, and gave an order to 10 of 11 that really have none. Its competing phases and elements may have used any of our builds. Put on one zero, their energies agreed within 0.13 meV per atom in nine of ten, but about one magnetic run in fifty ended in another state."}, "notes": ["The moments are spins alone, and a site's is that within a sphere whose radius is about 0.4 of its atom's shortest bond.", "A label such as Mn2 counts that element's sites, in the structure's order.", "The values with spin–orbit coupling rest on a further run, with no atom moved and the spins started along c. All the others leave it out.", "In our tests on five chlorides and bromides, the gap in r²SCAN with a U was up to 1.5 eV too narrow."], "caution": "Some of these results are doubtful; see the notes after them.", "structure": {"cell": {"a": 7.173, "b": 7.199, "c": 9.62, "alpha": 103.12, "beta": 97.46, "gamma": 118.65}, "sites": [["Hg", "2i", 0.398, 0.5238, 0.303], ["Mn", "1a", 0, 0, 0], ["Mn", "1b", 0, 0, 0.5], ["Br", "2i", 0.0276, 0.6784, 0.8752], ["Br", "2i", 0.0904, 0.903, 0.2651], ["Br", "2i", 0.2289, 0.4583, 0.5377], ["Br", "2i", 0.346, 0.0385, 0.6434], ["Br", "2i", 0.4059, 0.2434, 0.0569]], "relaxed_in": "r²SCAN+U+rVV10 (U = 1.7 eV on Mn)", "starting_structure": "a calculated one from the Alexandria database"}, "values": {"magnetic_order": "ferromagnetic", "kind_of_order_is_decided_in_this_method": true, "net_moment_μB_per_formula_unit": 4.0, "magnetisation_T": 0.23, "site_moments_μB": {"Mn2": 4.05, "Mn1": 3.99, "Br2": -0.06, "Br5": -0.07, "Br1": -0.08, "Br4": -0.06}, "with_spin_orbit": {"sizes_of_spin_moments_μB": {"Mn": 4.02}, "net_spin_moment_μB_per_formula_unit": 4.01}, "without_it_on_the_same_k_points": {"sizes_of_spin_moments_μB": {"Mn": 4.02}, "net_spin_moment_μB_per_formula_unit": 4.0}, "list_of_orders": [{"order": "parallel spins", "energy_meV_per_magnetic_atom": 0}, {"order": "spins opposed in none of the Mn1–Mn2 pairs at 4.81 Å, all of the Mn2–Mn2 pairs at 7.17 Å and none at 7.20 Å", "energy_meV_per_magnetic_atom": 1.3}, {"order": "spins opposed in none of the Mn1–Mn2 pairs at 4.81 Å, none of the Mn2–Mn2 pairs at 7.17 Å and all at 7.20 Å", "energy_meV_per_magnetic_atom": 2.7}, {"order": "spins opposed in all of the Mn1–Mn2 pairs at 4.81 Å, none of the Mn2–Mn2 pairs at 7.17 Å and none at 7.20 Å", "energy_meV_per_magnetic_atom": 12.3}]}, "ground_state": {"method": "r²SCAN+U+rVV10", "program": "dft", "energy_above_hull_meV_per_atom": 82}, "notes_on_the_results": {"notes": ["By their coarse meshes of k-points, the list's energies can be several meV off.", "The crystal's relaxation began in space group C2/c with 14 atoms in the primitive cell, and didn't keep that symmetry.", "This is the lowest state found from 26 collinear starts. The list's distances and energies, per Mn, are from rougher runs with fewer k-points, on one structure close to the final one. With the two compared states relaxed and with the full k-points, the best other state lies 1.4 meV per Mn higher. The list leaves out further states, from +5.6 up.", "Parallel spins gain 115 meV per Mn by a distortion that changes the crystal's symmetry, to which an opposed order led, and the comparison allows for that.", "The electrons with a U may settle in several states, and this is the lowest that a search found in this cell."]}}